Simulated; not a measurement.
{"formula": "W2C", "space_group": "Pbcn", "property": "shifts of the vibrations at Γ with pressure", "method": {"name": "harmonic modes at Γ, from force constants by perturbation theory in r²SCAN, in cells with 2% less and more volume, with the shape and atoms relaxed", "program": "The DFT code, with our own scripts for the modes and their slopes", "known_error": "In our only test on a metal, Sb, the slope was nearly twice the measured one, while in 14 insulators without moments, half of 62 measured slopes, all under 10 cm⁻¹ per GPa, were met within 0.4."}, "notes": ["A Grüneisen parameter is −d ln ν/d ln V, and a slope is that times the frequency over the bulk modulus, both at zero pressure and 0 K.", "In our tests, two codes' Grüneisen parameters differed by up to 0.15 for lines above 170 cm⁻¹, and mostly by up to 0.4 for those from 90 to 150, and none under 90 was compared. For a line near 90 cm⁻¹ that pressure softens fast, they were −5.9 and −4.4.", "The k-points can move a metal's low modes far: in our tests a denser mesh raised one by half in one metal, and made a large imaginary one real in another.", "The values leave out spin–orbit coupling."], "caution": "Some of these results are doubtful; see the notes after them.", "structure": {"cell": {"a": 4.716, "b": 6.079, "c": 5.207}, "sites": [["W", "8d", 0.244, 0.1232, 0.0811], ["C", "4c", 0, 0.3788, 0.25]], "relaxed_in": "r²SCAN", "starting_structure": "a calculated one from the Materials Project"}, "values": {"highest_mode_slope_cm-1_per_GPa": 3.1, "highest_mode_gruneisen_parameter": 1.47, "least_gruneisen_parameter_of_modes_from_50_cm-1": 1.3, "modes": [{"frequency_cm-1": 100, "symmetry": "B1g", "allowed_in": "Raman", "gruneisen_parameter": 4.5, "slope_cm-1_per_GPa": 1.3, "kinetic_energy_and_motion": "W 99%"}, {"frequency_cm-1": 102, "symmetry": "Ag", "allowed_in": "Raman", "gruneisen_parameter": 3.7, "slope_cm-1_per_GPa": 1.1, "kinetic_energy_and_motion": "W 100%"}, {"frequency_cm-1": 116, "symmetry": "B3g", "allowed_in": "Raman", "gruneisen_parameter": 2.1, "slope_cm-1_per_GPa": 0.7, "kinetic_energy_and_motion": "W 100%"}, {"frequency_cm-1": 122, "symmetry": "B1u", "allowed_in": "infrared", "gruneisen_parameter": 1.3, "slope_cm-1_per_GPa": 0.5, "kinetic_energy_and_motion": "W 100%"}, {"frequency_cm-1": 124, "symmetry": "B3u", "allowed_in": "infrared", "gruneisen_parameter": 1.9, "slope_cm-1_per_GPa": 0.7, "kinetic_energy_and_motion": "W 98%"}, {"frequency_cm-1": 127, "symmetry": "Au", "allowed_in": "neither Raman nor infrared", "gruneisen_parameter": 1.6, "slope_cm-1_per_GPa": 0.6, "kinetic_energy_and_motion": "W 99%"}, {"frequency_cm-1": 127, "symmetry": "B3g", "allowed_in": "Raman", "gruneisen_parameter": 1.6, "slope_cm-1_per_GPa": 0.6, "kinetic_energy_and_motion": "W 97%"}, {"frequency_cm-1": 135, "symmetry": "B3u", "allowed_in": "infrared", "gruneisen_parameter": 1.8, "slope_cm-1_per_GPa": 0.7, "kinetic_energy_and_motion": "W 97%"}, {"frequency_cm-1": 137, "symmetry": "B2g", "allowed_in": "Raman", "gruneisen_parameter": 2.5, "slope_cm-1_per_GPa": 1.0, "kinetic_energy_and_motion": "W 100%"}, {"frequency_cm-1": 137, "symmetry": "Ag", "allowed_in": "Raman", "gruneisen_parameter": 1.8, "slope_cm-1_per_GPa": 0.7, "kinetic_energy_and_motion": "W 100%"}, {"frequency_cm-1": 143, "symmetry": "B1g", "allowed_in": "Raman", "gruneisen_parameter": 1.6, "slope_cm-1_per_GPa": 0.7, "kinetic_energy_and_motion": "W 98%"}, {"frequency_cm-1": 145, "symmetry": "B2g", "allowed_in": "Raman", "gruneisen_parameter": 2.6, "slope_cm-1_per_GPa": 1.1, "kinetic_energy_and_motion": "W 100%"}, {"frequency_cm-1": 148, "symmetry": "B2u", "allowed_in": "infrared", "gruneisen_parameter": 1.6, "slope_cm-1_per_GPa": 0.7, "kinetic_energy_and_motion": "W 99%"}, {"frequency_cm-1": 150, "symmetry": "B1u", "allowed_in": "infrared", "gruneisen_parameter": 2.4, "slope_cm-1_per_GPa": 1.0, "kinetic_energy_and_motion": "W 99%"}, {"frequency_cm-1": 151, "symmetry": "Au", "allowed_in": "neither Raman nor infrared", "gruneisen_parameter": 2.9, "slope_cm-1_per_GPa": 1.2, "kinetic_energy_and_motion": "W 100%"}, {"frequency_cm-1": 154, "symmetry": "B3g", "allowed_in": "Raman", "gruneisen_parameter": 2.4, "slope_cm-1_per_GPa": 1.0, "kinetic_energy_and_motion": "W 100%"}, {"frequency_cm-1": 167, "symmetry": "B1g", "allowed_in": "Raman", "gruneisen_parameter": 1.4, "slope_cm-1_per_GPa": 0.7, "kinetic_energy_and_motion": "W 97%"}, {"frequency_cm-1": 185, "symmetry": "Ag", "allowed_in": "Raman", "gruneisen_parameter": 1.4, "slope_cm-1_per_GPa": 0.7, "kinetic_energy_and_motion": "W 97%"}, {"frequency_cm-1": 190, "symmetry": "Au", "allowed_in": "neither Raman nor infrared", "gruneisen_parameter": 2.12, "slope_cm-1_per_GPa": 1.1, "kinetic_energy_and_motion": "W 100%"}, {"frequency_cm-1": 194, "symmetry": "B2u", "allowed_in": "infrared", "gruneisen_parameter": 2.17, "slope_cm-1_per_GPa": 1.2, "kinetic_energy_and_motion": "W 100%"}, {"frequency_cm-1": 240, "symmetry": "B2g", "allowed_in": "Raman", "gruneisen_parameter": 1.79, "slope_cm-1_per_GPa": 1.2, "kinetic_energy_and_motion": "W 100%"}, {"frequency_cm-1": 626, "symmetry": "B1g", "allowed_in": "Raman", "gruneisen_parameter": 1.89, "slope_cm-1_per_GPa": 3.4, "kinetic_energy_and_motion": "C 97%; stretches W–C"}, {"frequency_cm-1": 629, "symmetry": "B3g", "allowed_in": "Raman", "gruneisen_parameter": 1.74, "slope_cm-1_per_GPa": 3.1, "kinetic_energy_and_motion": "C 97%; stretches W–C"}, {"frequency_cm-1": 639, "symmetry": "B2u", "allowed_in": "infrared", "gruneisen_parameter": 1.92, "slope_cm-1_per_GPa": 3.5, "kinetic_energy_and_motion": "C 95%; stretches W–C"}, {"frequency_cm-1": 645, "symmetry": "B1u", "allowed_in": "infrared", "gruneisen_parameter": 1.74, "slope_cm-1_per_GPa": 3.2, "kinetic_energy_and_motion": "C 100%; stretches W–C"}, {"frequency_cm-1": 646, "symmetry": "B3u", "allowed_in": "infrared", "gruneisen_parameter": 1.77, "slope_cm-1_per_GPa": 3.2, "kinetic_energy_and_motion": "C 95%; stretches W–C"}, {"frequency_cm-1": 672, "symmetry": "B1u", "allowed_in": "infrared", "gruneisen_parameter": 1.61, "slope_cm-1_per_GPa": 3.1, "kinetic_energy_and_motion": "C 96%; stretches W–C"}, {"frequency_cm-1": 682, "symmetry": "Ag", "allowed_in": "Raman", "gruneisen_parameter": 1.77, "slope_cm-1_per_GPa": 3.4, "kinetic_energy_and_motion": "C 96%; stretches W–C"}, {"frequency_cm-1": 691, "symmetry": "B1g", "allowed_in": "Raman", "gruneisen_parameter": 1.63, "slope_cm-1_per_GPa": 3.2, "kinetic_energy_and_motion": "C 97%; stretches W–C"}, {"frequency_cm-1": 693, "symmetry": "B3u", "allowed_in": "infrared", "gruneisen_parameter": 1.49, "slope_cm-1_per_GPa": 2.9, "kinetic_energy_and_motion": "C 98%; stretches W–C"}, {"frequency_cm-1": 719, "symmetry": "B2g", "allowed_in": "Raman", "gruneisen_parameter": 1.56, "slope_cm-1_per_GPa": 3.2, "kinetic_energy_and_motion": "C 99%; stretches W–C"}, {"frequency_cm-1": 720, "symmetry": "Au", "allowed_in": "neither Raman nor infrared", "gruneisen_parameter": 1.61, "slope_cm-1_per_GPa": 3.3, "kinetic_energy_and_motion": "C 99%; stretches W–C"}, {"frequency_cm-1": 732, "symmetry": "B3g", "allowed_in": "Raman", "gruneisen_parameter": 1.47, "slope_cm-1_per_GPa": 3.1, "kinetic_energy_and_motion": "C 99%; stretches W–C"}], "bulk_modulus_GPa": 352, "percent_change_of_axes_for_1_percent_of_volume": {"a": 0.29, "b": 0.36, "c": 0.35}}, "ground_state": {"method": "r²SCAN", "program": "dft", "energy_above_hull_meV_per_atom": 110, "magnetic_order": "none"}, "notes_on_the_results": {"notes": ["If it's really a metal, free electrons largely hide the infrared lines.", "A separate calculation of its harmonic spectrum, by frozen waves, found no imaginary mode at its own wavevectors."]}, "run_times": {"this_property": ["r²SCAN relaxation in a fixed cell, 6 runs (12 atoms, 588 k-points): from 10 s (1 step) to 20 s (5 steps) on 16 vCPUs (AMD EPYC), summing to 98 s.", "r²SCAN DFPT Γ-point phonons with their ground state, 3 runs (12 atoms, 588 k-points): 8.8 to 11 min each on 16 vCPUs (AMD EPYC), summing to 29 min.", "Together these used 8.3 vCPU-hours."]}}